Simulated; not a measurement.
{"formula": "Na2Sn3Te6", "space_group": "C2/m", "property": "Bader charges", "method": {"name": "r²SCAN+rVV10, with Bader's analysis of the density", "program": "our DFT code", "known_error": "In our tests on over 100 crystals, our DFT code's and VASP's mean charges of an element differed by 0.01 e in the median, and by about 0.3 e at most, in perchlorates, where our DFT code's match a calculation with all the electrons."}, "notes": ["A Bader charge is not an oxidation state: in a salt it's usually smaller, and in an alloy it also counts how the atoms share the space.", "Our own script averages the atoms' charges, and gives any maximum of the density on a bond between two like atoms of a non-metal or metalloid to those atoms.", "Electrons between the atoms, as in an electride, count as an atom's unless the density has a maximum there.", "The values leave out spin–orbit coupling."], "values": {"mean_charges_e": {"Na": 0.83, "Sn": 0.86, "Te": -0.71}, "mean_basin_volumes_Å3": {"Na": 10.2, "Sn": 21.7, "Te": 44.4}}, "structure": {"cell": {"a": 7.337, "b": 12.658, "c": 7.977, "beta": 107.97}, "sites": [["Na", "4g", 0, 0.1648, 0], ["Sn", "2c", 0, 0, 0.5], ["Sn", "4h", 0, 0.3282, 0.5], ["Te", "4i", 0.2593, 0, 0.2733], ["Te", "8j", 0.2462, 0.1649, 0.7323]], "relaxed_in": "r²SCAN+rVV10", "starting_structure": "a calculated one from the Alexandria database"}, "ground_state": {"method": "r²SCAN+rVV10", "program": "our DFT code", "energy_above_hull_meV_per_atom": 34, "magnetic_order": "none"}, "run_times": {"this_property": ["Our DFT code, r²SCAN+rVV10 single point with Bader charges (11 atoms, 256 k-points): 40 s on 16 vCPUs (Intel Xeon)."]}}